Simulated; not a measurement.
{"formula": "MgZr2Co2", "space_group": "Immm", "property": "magnetic ordering temperature, exchange couplings and magnons", "method": {"name": "r²SCAN linear response, with a classical Monte Carlo", "program": "The DFT code and UppASD 6.0.2"}, "notes": ["The spins are turned slightly, with all the electrons free to relax, and the energy is mapped on E = −Σ J e·e over pairs of unit vectors, so a positive J favours parallel spins.", "The model leaves out anisotropy, which can hold a collinear order against a small gain.", "The Curie–Weiss temperature is much rougher than an ordering temperature, and can have the wrong sign where couplings compete.", "A coupling's neighbours are the number of such pairs that an atom of its first site has, on average.", "The remaining notes are on the crystal's structure and ground state.", "r²SCAN puts the magnetic metals Cr, Fe and Co too low in energy beside many of their compounds, so one that has been made can seem unstable, most of all where that element is among its competing phases.", "r²SCAN can give a metal moments that are too large, or that the real one lacks, and can choose the wrong order."], "caution": "Some of these results are doubtful; see the notes after them.", "structure": {"cell": {"a": 4.337, "b": 5.301, "c": 7.369}, "sites": [["Mg", "2a", 0, 0, 0], ["Zr", "4j", 0.5, 0, 0.2887], ["Co", "4h", 0, 0.2089, 0.5]], "relaxed_in": "r²SCAN", "starting_structure": "a calculated one from the Alexandria database"}, "values": {"neel_temperature_K": null, "mean_field_temperature_K": null, "curie_weiss_temperature_K": 147, "model_keeps_the_order": false, "magnon_bandwidth_meV": null, "mean_spins_with_what_they_induce_μB": {"Co": 0.52}, "chief_couplings": [{"pair": "Co–Co", "distance_Å": 2.21, "neighbours": 1, "spins": "parallel", "J_meV": 49.6}, {"pair": "Co–Co", "distance_Å": 3.09, "neighbours": 1, "spins": "parallel", "J_meV": 8.3}, {"pair": "Co–Co", "distance_Å": 4.3, "neighbours": 4, "spins": "opposed", "J_meV": -4.5}, {"pair": "Co–Co", "distance_Å": 4.87, "neighbours": 2, "spins": "parallel", "J_meV": 2.2}, {"pair": "Co–Co", "distance_Å": 5.32, "neighbours": 2, "spins": "parallel", "J_meV": 2.6}, {"pair": "Co–Co", "distance_Å": 7.52, "neighbours": 1, "spins": "parallel", "J_meV": -6.5}]}, "ground_state": {"method": "r²SCAN", "program": "dft", "energy_above_hull_meV_per_atom": 144, "magnetic_order": "antiferromagnetic"}, "notes_on_the_results": {"notes": ["In this calculation it is a metal.", "All of one atom's couplings add up to: Co +73.1 meV. In such a sum each counts as positive where it favours this order. The model fades them out between 12 and 24 Å, and each sum is of the faded ones, though the chief couplings are given whole. In the model, parallel spins lie 18 meV per spin above this order, with the structure held.", "Cooled in UppASD, the model ends in a spiral or canted state, 0.50 meV per spin below this order. That gain is 1.3% of the cooled state's energy. In that state the Co–Co pairs at 4.30 Å that are opposed in this order have a mean cosine of −0.75, and the Co–Co pairs at 9.08 Å that are parallel in this order have a mean cosine of +0.14.", "In a classical Monte Carlo (UppASD) the cooled state orders at 87 K, against 286 K in mean field. Since that state isn't the collinear order that was calculated, neither of its temperatures is given as a value. Couplings from small turns may not hold so far from the calculated order, so they suggest only that turning some spins would lower it. Moments this small change their size as they turn, which the model leaves out, so the temperatures may be wrong by a factor of two or more.", "The response is on a k-mesh of 576 points, with a smearing of 0.1 eV.", "A metal's distant couplings converge slowly. In our test on 142 metals of up to 16 atoms, by the force theorem, a k-mesh 1.5 times as fine, with the couplings faded out by 36 Å, changed the mean-field temperature by a median 1%. It changed those stiffnesses and magnon speeds that we would give as values by a median 3%, and one in ten by over 14%, and it reversed the order's stability against small turns in 9 of the metals."]}, "run_times": {"this_property": ["r²SCAN single point (10 atoms, 90 k-points, spin-polarised, light settings): 12 s on 4 vCPUs (Intel Xeon).", "r²SCAN single point with exchange couplings (10 atoms, 576 k-points, spin-polarised): 14 min on 16 vCPUs (Intel Xeon).", "UppASD, classical Heisenberg Monte Carlo temperature scan with the model's ground state (4 spins and 2,722 couplings per cell, supercells of some thousands of spins): 10 min on 4 vCPUs (AMD EPYC).", "Together these used 4.4 vCPU-hours."]}}